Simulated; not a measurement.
{"formula": "CaHf2ZrN4", "space_group": "Imma", "property": "band gap", "method": {"name": "HSE06, without phonons or spin–orbit coupling", "program": "dft", "known_error": "In our tests HSE06 closed several narrow gaps, of up to 0.3 eV, and an optical one of 0.75 eV. A zero can also be false where the real crystal has a lower symmetry."}, "notes": ["The calculation keeps the crystal's symmetry, so it could miss a gap that needs orbitals or charges to order, or atoms to pair."], "values": {"band_gap_eV": 0.0}, "structure": {"cell": {"a": 6.491, "b": 6.556, "c": 9.202}, "sites": [["Ca", "4c", 0.25, 0.25, 0.25], ["Hf", "4a", 0, 0, 0], ["Hf", "4d", 0.25, 0.25, 0.75], ["Zr", "4b", 0, 0, 0.5], ["N", "8h", 0, 0.0198, 0.7524], ["N", "8i", 0.2438, 0.25, 0.9921]], "relaxed_in": "r²SCAN", "starting_structure": "a calculated one from the Alexandria database"}, "ground_state": {"method": "r²SCAN", "program": "dft", "energy_above_hull_meV_per_atom": 30, "band_gap_eV": 0.0, "band_gap_with_spin_orbit_eV": 0.0, "magnetic_order": "none"}, "run_times": {"this_property": ["HSE06 single point with band energies (16 atoms, 75 k-points, bands at 9 k-points): 41 s on 16 vCPUs (AMD EPYC)."]}}